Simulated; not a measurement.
{"formula": "Li4PdZrO6", "space_group": "C2", "property": "band gap", "method": {"name": "HSE06, without phonons or spin–orbit coupling, but for the values that name the coupling", "program": "dft", "known_error": "We have no test on such crystals, and in our tests on nine compounds of Pd, Pt or Ir without moments, none an oxide, fluoride or chloride, HSE06 missed the measured gap by 0.3 eV on average, either way."}, "notes": ["If this gap lies between the filled and the empty d levels of Pd, excitations within that shell can absorb light far below it.", "HSE06's band edges were sought on its k-mesh, at points where the ground state's bands lie at or near their edges, and where its own levels pointed to a narrower gap. So a place that symmetry doesn't fix is usually taken from those bands, and is only rough.", "Coordinates of k are in the reciprocal axes of the conventional cell."], "values": {"band_gap_eV": 3.54, "gap_type": "indirect", "valence_top_at": "near k = (0.48, 0, −0.53)", "conduction_bottom_at": "zone-boundary point k = (0, 1, 0.5)", "least_direct_gap_eV": 3.67, "least_direct_gap_at": "zone-boundary point k = (0, 1, 0.5)", "band_gap_with_spin_orbit_eV": 3.53}, "structure": {"cell": {"a": 5.182, "b": 9.052, "c": 5.169, "beta": 108.44}, "sites": [["Li", "2a", 0, 0, 0], ["Li", "2a", 0, 0.3028, 0], ["Li", "2a", 0, 0.6201, 0], ["Li", "2b", 0, 0.472, 0.5], ["Pd", "2b", 0, 0.1385, 0.5], ["Zr", "2b", 0, 0.8067, 0.5], ["O", "4c", 0.2304, 0.9772, 0.7404], ["O", "4c", 0.2377, 0.2949, 0.7365], ["O", "4c", 0.2447, 0.1429, 0.2635]], "relaxed_in": "r²SCAN", "starting_structure": "a calculated one from the Open Quantum Materials Database"}, "ground_state": {"method": "r²SCAN", "program": "dft", "energy_above_hull_meV_per_atom": 24, "band_gap_eV": 2.2, "magnetic_order": "none"}, "notes_on_the_results": {"notes": ["The gap with spin–orbit coupling is HSE06's, less the 0.01 eV that the coupling takes from the gap in r²SCAN on this structure."]}, "run_times": {"this_property": ["HSE06 single point with band energies (12 atoms, 100 k-points, bands at 7 k-points): 11 s on 16 vCPUs (AMD EPYC).", "r²SCAN+SOC single point with band energies (12 atoms, 100 k-points, with a search for the band edges over many further k-points): 10 s on 16 vCPUs (AMD EPYC).", "Together these used 5.6 vCPU-minutes.", "Of these, the runs added for a study of the band edges with spin–orbit coupling (methods run: r²SCAN+SOC) used 2.7 vCPU-minutes.", "A calculation may also rest on runs that weren't added for it."]}}